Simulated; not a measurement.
{"formula": "Sr2Co2O5", "space_group": "Ima2", "property": "the elastic constants, and the bulk, shear and Young's moduli", "method": {"name": "small strains, starting from the crystal as relaxed in PBE+U (U = 3.32 eV on Co)", "program": "our DFT code", "run_in": "PBE+U", "as_run": ["Our DFT code strained the relaxed crystal, in PBE+U."], "in_general": "The cell is strained slightly along each independent direction, its atoms are relaxed, and the elastic constants are read from the stresses, in the ground state's own method and magnetic order. The moduli are Hill's means for a dense polycrystal at 0 K. They say how a perfect crystal gives at first, and nothing of when it yields or breaks. Our DFT code, VASP or ABINIT gives the forces and stresses, and our own scripts fit the constants to them. Outside our DFT code they also relax the atoms, and they correct VASP's stress for its cutoff."}, "notes": ["Our DFT code strained the relaxed crystal, in PBE+U."], "values": {"bulk_modulus_in_GPa": 86, "shear_modulus_in_GPa": 44, "Young's_modulus_in_GPa": 112}, "structure": {"cell": {"a": 16.115, "b": 5.567, "c": 5.441}, "sites": [["Sr", "8c", 0.1094, 0.0111, 0], ["Co", "4a", 0, 0, 0.4979], ["Co", "4b", 0.25, 0.5624, 0.0344], ["O", "4b", 0.25, 0.6227, 0.3874], ["O", "8c", 0.0059, 0.7484, 0.2495], ["O", "8c", 0.1444, 0.0374, 0.4859]], "relaxed_in": "PBE+U (U = 3.32 eV on Co)", "starting_structure": "a measured one from the Crystallography Open Database"}, "notes_on_the_results": {"notes": ["Elastic constants in GPa (atoms relaxed under strains of about 2%, x along a and y in the plane of a and b): C₁₁ = 132, C₁₂ = 76.8, C₁₃ = 56.1, C₂₂ = 145, C₂₃ = 41.2, C₃₃ = 147, C₄₄ = 36.4, C₅₅ = 51.8, C₆₆ = 54.5.", "A polycrystal, by Hill's mean: bulk modulus 85.6 GPa, shear modulus 43.8 GPa, Young's modulus 112 GPa, Poisson's ratio 0.28."]}, "run_times": {"this_calculation": ["Our DFT code, PBE+U relaxation in a fixed cell for the elastic constants, 7 runs (18 atoms, 11×11×11 k-mesh, spin-polarised): from 5.6 min (4 steps) to 99 min (11 steps) on 16 vCPUs, summing to 4.9 h."]}}